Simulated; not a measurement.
{"formula": "ScZrS3", "space_group": "P2_1/m", "property": "Bader charges", "method": {"name": "r²SCAN, with Bader's analysis of the density", "program": "our DFT code", "known_error": "In our tests on over 100 crystals, our DFT code's and VASP's mean charges of an element differed by 0.01 e in the median, and by about 0.3 e at most, in perchlorates, where our DFT code's match a calculation with all the electrons."}, "notes": ["Sites are numbered by element in the order of the structure's list, and are given only where an element's atoms differ by 0.05 e or more.", "A Bader charge is not an oxidation state: in a salt it's usually smaller, and in an alloy it also counts how the atoms share the space.", "Our own script averages the atoms' charges, and gives any maximum of the density on a bond between two like atoms of a non-metal or metalloid to those atoms.", "Electrons between the atoms, as in an electride, count as an atom's unless the density has a maximum there."], "structure": {"cell": {"a": 6.466, "b": 3.659, "c": 9.251, "beta": 102.42}, "sites": [["Sc", "2e", 0.2311, 0.25, 0.4809], ["Zr", "2e", 0.3646, 0.25, 0.8471], ["S", "2e", 0.5478, 0.25, 0.3434], ["S", "2e", 0.7428, 0.25, 0.9926], ["S", "2e", 0.9867, 0.25, 0.6685]], "relaxed_in": "r²SCAN", "starting_structure": "a calculated one from the Alexandria database"}, "values": {"mean_charges_e": {"Sc": 1.79, "Zr": 2.01, "S": -1.27}, "charges_of_unlike_sites_e": {"S1": -1.38, "S2": -1.14, "S3": -1.28}, "mean_basin_volumes_Å3": {"Sc": 10.3, "Zr": 13.2, "S": 27.8}}, "ground_state": {"method": "r²SCAN", "program": "our DFT code", "energy_above_hull_meV_per_atom": 70, "magnetic_order": "none"}, "run_times": {"this_property": ["Our DFT code, r²SCAN single point with Bader charges (10 atoms, 432 k-points): 13 s on 16 vCPUs (AMD EPYC)."]}}